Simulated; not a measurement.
{"subject": "Diffusion of one Ge adatom on W(100)", "series": ["Adatoms on W(100), in which the adatom changes", "Ge adatoms on metals' bcc (100) faces, in which the substrate's metal changes"], "substrate": "The cell has W₉₆ and one adatom, in 12.65 × 12.65 Å at 90°, and is 23.4 Å high. It was cut from the bcc crystal (a = 3.162 Å in r²SCAN+rVV10), and its lowest 32 atoms are held. The clean slab was relaxed in each semilocal method, also from one random shake, after which it distorted by up to 0.27 Å in r²SCAN+rVV10 (which lowers the cell by 1.60 eV). Each method keeps its own lowest structure, and the others' began from r²SCAN+rVV10's. No other reconstruction was tried, whatever the real face does.", "method": {"r²SCAN+rVV10": "Plane-wave PAW in the DFT code, with a cutoff of 450 eV (the middle of a smooth one), 3 × 3 k-points centred on Γ, Gaussian smearing of 0.15 eV extrapolated to zero, and a dipole correction. Sites and saddles were run without spin, unless a test of each found a lower magnetic state. Each site and saddle is converged to 0.03 eV/Å on DFT's own forces, and each saddle's DFT curvature along its path is negative or nearly zero, unless a doubt says otherwise. Forces had an SCF tolerance of 1e-6 eV an atom, which is looser than the default. Each energy had the default, and the program's search for lower electronic states. In a magnetic slab that search keeps the order of the slab's moments.", "PBEsol": "Converged in the same way at its own lattice constant (-0.2%), with a cutoff of 420 eV. Its points began at r²SCAN+rVV10's, and it had no search of its own for other sites or paths.", "RPBE": "Converged in the same way at its own lattice constant (+1.1%), with a cutoff of 420 eV. Its points began at r²SCAN+rVV10's, and it had no search of its own for other sites or paths.", "search": "The learned potential PET-MAD-S v1.6.0 and then PET-OMat-S v1.0.0 and then PET-OMAD-S v1.0.0, corrected to this case's 118 r²SCAN+rVV10 points, proposed the structures. From 9 unlike places it found 3 sites and traced 44 paths between sites, and 8 exchanges with one surface atom, of which DFT followed the lowest if it came within about 0.6 eV of the hops. Every energy here is DFT's, but which sites a saddle joins, and the stability of each point in other directions, rest on that corrected potential. An exchange that DFT didn't follow can still end far below the adatom's lowest site.", "left_out": "The energies have no zero-point or thermal part, and no spin–orbit coupling. The cell is neutral, and the surface has no defects but those named."}, "known_errors": ["Against 87 measured barriers on flat faces, mostly of metals, r²SCAN+rVV10's median error is 26% (0.08 eV), more often too high than too low, which misses our mark of 20%. Between cases that share an adatom or a substrate and differ by over 0.1 eV, it has the right order in 169 of 186 pairs, with a mean error of 47% of the mean difference. The measurements have errors too, and those of different laboratories sometimes differ severalfold. On the 67 that all three have, the median errors are 25% in r²SCAN+rVV10, 26% in PBEsol and 19% in RPBE.", "Against 26 measured adsorption energies of metal atoms, nearly all on metals, r²SCAN+rVV10's median error is 26% (0.53 eV; always guessing the measured median gives 15%), and it binds too strongly in 21. That misses our mark of 10%.", "A harder search from other starts, begun on another potential, was made for 24 random cases of this sort. It changed none of 31 barriers by over 0.03 eV, and 2 more had a value in only one of the searches. Rearranged structures are only met by chance, and it met one over 0.1 eV below the usual search's lowest in 1 of those cases. In one its lowest site was 1.6 eV (20%) higher.", "In 15 random cases on flat metals, two more layers with a finer k-mesh and more vacuum changed barriers by a mean of 0.01 eV (2% of their mean size) and at most 0.03 eV, and adsorption energies by a mean of 0.04 eV (1% or less of their mean size) and at most 0.14 eV. In 1 case the larger cell gave no barrier. In one more the two cells' lowest sites were unlike structures, 2.8 eV apart.", "In 11 random cases on flat metals, a wider cell changed barriers by a mean of 0.01 eV (3% of their mean size) and at most 0.07 eV, and adsorption energies by a mean of 0.04 eV (1% of their mean size) and at most 0.11 eV. In one more the two cells' lowest sites were unlike structures, 1.1 eV apart."], "meanings": "An adsorption energy is from the clean slab and the free atom, and is negative where the atom binds. A barrier for hopping is the highest saddle on the lowest route that was found from the adatom's lowest site to a copy of it, less that site's energy. A structure counts as rearranged, and not as a site, if an atom of the slab has left its place, or if the adatom lies over 2 Å below where it would touch the slab from above (by covalent radii).", "doubts": ["Some of these results are doubtful; see the notes after them."], "energies_eV": {"barrier for hopping, in the easiest direction": {"r²SCAN+rVV10": 1.756, "PBEsol": 1.704, "RPBE": 1.489}, "adsorption energy": {"r²SCAN+rVV10": -6.512, "PBEsol": -6.487, "RPBE": -5.467}}, "agreement_between_methods": ["The barrier for hopping spans 0.267 eV among these 3 methods, or 16% of their mean size.", "The adsorption energy spans 1.045 eV among these 3 methods, or 17% of their mean size.", "They agree on the sign of each energy that more than one of them gives."], "rates_per_second": {"about": "At 25, 100, 250 and 400 °C, for crossing one copy of that saddle from the site that its barrier counts from, by transition-state theory with no tunnelling or recrossing. Every method takes r²SCAN+rVV10's prefactors, which treat the adatom alone, on a held slab, as a quantum harmonic oscillator. The prefactors haven't been checked against measurements, and an error of 0.1 eV in a barrier changes a rate 49-fold at 25 °C and 5.6-fold at 400 °C.", "hopping, in the easiest direction": {"prefactor": "6.0e12, 6.0e12, 5.9e12, 5.9e12 (from vibrations of 5.2, 5.2 and 5.7 THz at the site, and 4.9 and 5.4 THz across the saddle)", "r²SCAN+rVV10": "1.3e-17, 1.1e-11, 7.1e-5, 4.2e-1", "PBEsol": "9.5e-17, 5.8e-11, 2.3e-4, 1.0e0", "RPBE": "4.1e-13, 4.6e-8, 2.7e-2, 4.2e1", "fastest_over_slowest": "3.3e4, 4.0e3, 3.7e2, 1.0e2"}}, "routes_in_r²SCAN+rVV10": {"barrier for hopping, in the easiest direction": "Routes of this height span the whole plane. On the corrected potential one of them has 3 moves, of 3.0, 3.0 and 0.2 Å, and advances by (-3.2, -3.2) Å. A move of under 0.3 Å is the surface's own rearrangement, such as a dimer's flip."}, "sites_and_saddles_in_r²SCAN+rVV10": {"lowest site": {"place": "0.3 Å from a fourfold hollow", "nearest_neighbours_A": "1 W at 2.61, 1 W at 2.62, 1 W at 2.63, 1 W at 2.64, 1 W at 2.77", "height_over_the_clean_slab's_outermost_atom_A": 1.28, "most_displaced_atom_of_the_slab": "W, by 0.42 Å", "adatom's_Bader_charge_e": -0.69, "adatom's_Hirshfeld_moment_muB": 0.0, "cell's_moment_muB": 0.8, "change_in_the_work_function_eV": -0.03, "atoms_around_the_adatom_A": "Ge 0.00 0.00 0.00; W 1.60 1.60 -1.30; W 1.75 -1.50 -1.26; W -1.50 1.75 -1.26; W -1.65 -1.65 -1.24; W 0.06 0.05 -2.77; W 0.09 -3.08 -2.77; W -3.08 0.09 -2.77"}, "saddle of the hop": {"energy_over_the_lowest_site_eV": 1.756, "place": "a bridge", "nearest_neighbours_A": "2 W at 2.51", "height_over_the_clean_slab's_outermost_atom_A": 1.83, "most_displaced_atom_of_the_slab": "W, by 0.55 Å", "adatom's_Bader_charge_e": -0.35, "adatom's_Hirshfeld_moment_muB": 0.0, "cell's_moment_muB": 0.06, "change_in_the_work_function_eV": 0.06, "adatom's_rough_share_of_the_motion_along_the_path": 0.97, "atoms_around_the_adatom_A": "Ge 0.00 0.00 0.00; W -1.74 0.20 -1.80; W 1.74 -0.20 -1.80; W -0.03 -1.56 -3.32; W 0.03 1.56 -3.32; W 1.40 -2.94 -1.82; W -1.40 2.94 -1.82; W -1.43 -3.35 -1.84; W 1.43 3.35 -1.84"}, "other site 1": {"energy_over_the_lowest_site_eV": 0.0, "place": "0.2 Å from a fourfold hollow", "nearest_neighbours_A": "1 W at 2.61, 1 W at 2.62, 2 W at 2.63, 1 W at 2.77", "height_over_the_clean_slab's_outermost_atom_A": 1.28, "most_displaced_atom_of_the_slab": "W, by 0.57 Å", "adatom's_Bader_charge_e": -0.69, "adatom's_Hirshfeld_moment_muB": 0.0, "cell's_moment_muB": 0.81, "change_in_the_work_function_eV": -0.03, "atoms_around_the_adatom_A": "Ge 0.00 0.00 0.00; W -1.60 1.60 -1.30; W 1.50 1.75 -1.26; W -1.75 -1.50 -1.26; W 1.65 -1.65 -1.24; W -0.06 0.06 -2.76; W -0.09 -3.08 -2.77; W 3.08 0.09 -2.77"}, "other site 2": {"energy_over_the_lowest_site_eV": 0.0, "place": "0.2 Å from a fourfold hollow", "nearest_neighbours_A": "1 W at 2.61, 2 W at 2.62, 1 W at 2.63, 1 W at 2.77", "height_over_the_clean_slab's_outermost_atom_A": 1.28, "most_displaced_atom_of_the_slab": "W, by 0.21 Å", "adatom's_Bader_charge_e": -0.69, "adatom's_Hirshfeld_moment_muB": 0.0, "cell's_moment_muB": 0.79, "change_in_the_work_function_eV": -0.03, "atoms_around_the_adatom_A": "Ge 0.00 0.00 0.00; W -1.60 1.60 -1.30; W 1.50 1.75 -1.26; W -1.75 -1.50 -1.26; W 1.64 -1.65 -1.24; W -0.06 0.06 -2.77; W 3.08 0.09 -2.77; W -0.09 -3.08 -2.77"}}, "clean_surface": {"work_function_eV": {"r²SCAN+rVV10": 4.43, "PBEsol": 4.42, "RPBE": 4.17}, "top_layer's_d_band_centre_from_the_Fermi_level_eV": {"r²SCAN+rVV10": {"W": 0.11}}, "largest_Hirshfeld_moment_of_an_atom_muB": {"r²SCAN+rVV10": 0.47, "PBEsol": 0.0, "RPBE": 0.0}}, "free_atom": {"moment_muB": {"r²SCAN+rVV10": 2.0, "PBEsol": 2.0, "RPBE": 2.0}}, "notes_on_the_results": {"doubts": ["At the lowest site an atom far from the adatom has moved by 0.4 Å, so its energy probably depends on the cell's size.", "At the saddle of the hop an atom far from the adatom has moved by 0.5 Å, so its energy probably depends on the cell's size.", "At the other site 1 an atom far from the adatom has moved by 0.5 Å, so its energy probably depends on the cell's size.", "For the clean slab, the program warned in r²SCAN+rVV10 that a lower electronic state was seen but not reached.", "The clean slab is magnetic in r²SCAN+rVV10 (up to 0.47 μB on an atom), but not in PBEsol and RPBE. That magnetism may be an error of the functional, which its values then carry."]}, "run_times": ["r²SCAN+rVV10 relaxation of a bulk metal in the DFT code (1 atoms): 9 s on 8 vCPUs (AMD EPYC).", "r²SCAN+rVV10 relaxation of a clean slab (96 atoms): 1,709 s on 16 vCPUs (AMD EPYC).", "search for sites and paths on the learned potential PET-MAD-S v1.6.0 (97 atoms): 200 s on 8 vCPUs (Intel Xeon).", "r²SCAN+rVV10 single points that steer the search in the DFT code, 6 runs (97 atoms): 161 to 1,062 s each on 16 vCPUs (AMD EPYC, AMD EPYC 9755, Intel Xeon, Intel Xeon 6975P-C).", "search for sites and paths on the learned potential PET-OMat-S v1.0.0, corrected to the DFT points so far, 9 runs (97 atoms): 136 to 1,378 s each on 8 vCPUs (AMD EPYC, Intel Xeon).", "r²SCAN+rVV10 points that settle a minimum, and its search for lower states, in the DFT code, 3 runs (97 atoms): 3,940 to 6,868 s each on 16 vCPUs (AMD EPYC, Intel Xeon).", "r²SCAN+rVV10 points that settle a saddle, and its search for lower states, in the DFT code, 4 runs (97 atoms): 4,471 to 7,378 s each on 16 vCPUs (AMD EPYC, Intel Xeon).", "r²SCAN+rVV10 single point of a clean slab, with the search for lower states, in the DFT code (96 atoms): 4,902 s on 16 vCPUs (AMD EPYC).", "r²SCAN+rVV10 states of a free atom in the DFT code (1 atoms): 199 s on 8 vCPUs (Intel Xeon).", "r²SCAN+rVV10 single points for the adatom's vibrations in the DFT code, 3 runs (97 atoms): 1,340 to 3,009 s each on 16 vCPUs (AMD EPYC, Intel Xeon).", "PBEsol relaxation of a bulk metal in the DFT code (1 atoms): 8 s on 8 vCPUs (AMD EPYC).", "PBEsol relaxation of a clean slab, 2 runs (96 atoms): 51 to 537 s each on 16 vCPUs (AMD EPYC).", "PBEsol single point of a clean slab, with the search for lower states, in the DFT code (96 atoms): 509 s on 16 vCPUs (AMD EPYC).", "PBEsol states of a free atom in the DFT code (1 atoms): 44 s on 8 vCPUs (Intel Xeon).", "PBEsol points that settle a minimum, and its search for lower states, in the DFT code (97 atoms): 1,285 s on 16 vCPUs (Intel Xeon).", "PBEsol points that settle a saddle, and its search for lower states, in the DFT code, 3 runs (97 atoms): 748 to 1,357 s each on 16 vCPUs (AMD EPYC, Intel Xeon).", "RPBE relaxation of a bulk metal in the DFT code (1 atoms): 7 s on 8 vCPUs (AMD EPYC).", "RPBE relaxation of a clean slab, 2 runs (96 atoms): 40 to 506 s each on 16 vCPUs (AMD EPYC).", "RPBE single point of a clean slab, with the search for lower states, in the DFT code (96 atoms): 444 s on 16 vCPUs (AMD EPYC).", "RPBE states of a free atom in the DFT code (1 atoms): 73 s on 8 vCPUs (AMD EPYC 9755).", "RPBE points that settle a minimum, and its search for lower states, in the DFT code (97 atoms): 719 s on 16 vCPUs (Intel Xeon).", "RPBE points that settle a saddle, and its search for lower states, in the DFT code, 3 runs (97 atoms): 773 to 2,128 s each on 16 vCPUs (AMD EPYC, Intel Xeon).", "r²SCAN+rVV10 points that settle a saddle, and its search for lower states, in the DFT code, 6 runs (97 atoms): 186 to 233 s each on one H100.", "r²SCAN+rVV10 single points that steer the search in the DFT code, 4 runs (97 atoms): 15 to 33 s each on one H100.", "r²SCAN+rVV10 points that settle a minimum, and its search for lower states, in the DFT code, 3 runs (97 atoms): 112 to 135 s each on one H100.", "search for sites and paths on the learned potential PET-OMAD-S v1.0.0, corrected to the DFT points so far, 2 runs (97 atoms): 1,701 to 2,234 s each on 16 vCPUs (AMD EPYC, Intel Xeon).", "r²SCAN+rVV10 single points for the adatom's vibrations in the DFT code, 2 runs (97 atoms): 67 to 71 s each on one H100.", "PBEsol points that settle a saddle, and its search for lower states, in the DFT code, 2 runs (97 atoms): 46 to 54 s each on one H100.", "PBEsol points that settle a minimum, and its search for lower states, in the DFT code, 3 runs (97 atoms): 35 to 42 s each on one H100.", "RPBE points that settle a saddle, and its search for lower states, in the DFT code, 2 runs (97 atoms): 45 to 71 s each on one H100.", "RPBE points that settle a minimum, and its search for lower states, in the DFT code, 3 runs (97 atoms): 36 to 46 s each on one H100."]}